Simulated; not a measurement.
{"formula": "Ti3Pt2Au", "space_group": "P4/mmm", "property": "magnetic moments under pressure", "method": {"name": "r²SCAN, from cells of slightly less and more volume with the shape and atoms relaxed, at 0 K", "program": "dft", "known_error": "In our tests of r²SCAN on three strongly magnetic metals, the net moment's fall with pressure was within 12% of the measured one in two of them, but three times too small in YFe₂, and in 29 crystals whose d ln m/d ln V was 1 or more, another meta-GGA found no magnetic order in half, and typically differed by a factor of two in the rest."}, "notes": ["The values leave out spin–orbit coupling.", "The remaining notes are on the crystal's structure and ground state.", "r²SCAN can give a metal moments that are too large, or that the real one lacks, and can choose the wrong order."], "caution": "The crystal's structure or ground state is in some doubt; see the notes after the results.", "structure": {"cell": {"a": 2.841, "c": 11.785}, "sites": [["Ti", "1a", 0, 0, 0], ["Ti", "2g", 0, 0, 0.3254], ["Pt", "2h", 0.5, 0.5, 0.1637], ["Au", "1d", 0.5, 0.5, 0.5]], "relaxed_in": "r²SCAN", "starting_structure": "a calculated one from the Alexandria database"}, "values": {"log_moment_slope_with_log_volume": 0.78, "hydrostatic_bulk_modulus_GPa": 186}, "ground_state": {"method": "r²SCAN", "program": "dft", "energy_above_hull_meV_per_atom": 34, "magnetic_order": "antiferromagnetic", "kind_of_order_is_decided_in_this_method": false}, "notes_on_the_results": {"notes": ["With 2% less and more volume (steps of 0.02 in ln V), and the shape and atoms relaxed, in the same magnetic order, the pressure changes by +3.90 and −3.54 GPa, which is a bulk modulus of 186 GPa. Each 1% of volume changes a by 0.36% and c by 0.28%.", "The integral of the spin density's size, which is 0.44 μB per atom, changes by −1.51% when squeezed and by +1.60% when stretched, so d ln m/d ln V is 0.78.", "The remaining notes are on the crystal's structure and ground state.", "The magnetic order is undecided, since the lowest states are too close to rank with confidence."]}, "run_times": {"this_property": ["r²SCAN relaxation in a fixed cell, 5 runs (12 atoms, 576 k-points, spin-polarised): from 40 s to 65 s (both of those: 3 steps) on 16 vCPUs (Intel Xeon), summing to 4.3 min."]}}